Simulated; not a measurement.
{"material": "amorphous SiO₂/largely crystalline HfO₂ with an oxide layer of 75% Ca and 25% La", "family": "dipole layers between amorphous silica and largely crystalline hafnia", "design": {"dopant": "La", "codopant": "Ca", "share": 75}, "added_cations_1e14_per_cm2": {"Ca": 5.44, "La": 1.81}, "method": "Learned potentials made this structure. NEP89 quenched the two films, and PET-MAD relaxed them, and then, with every mass set to 25 u, melted the middle of the stack at 5000 K, held it at 3200 K for 4.5 ps, cooled it to 1400 K in 9 ps and then to 100 K, and relaxed it. r²SCAN at 500 eV (PAW, Γ point, dipole correction) then relaxed it for up to 12 steps, towards 0.12 eV/Å. Atoms tagged 0 stayed where the potentials put them, and those tagged 2 moved as one body. The undoped stacks' and crystalline oxides' values were calculated beforehand in the DFT code, with the same PAW files. A threshold shift is the vacuum step of a blank, which is the same stack with a layer of HfO₂, less this stack's.", "check_against_measurements": "This method missed its check: for six elements, differences between mean shifts were 0.32 V off, where 0.25 was allowed and predicting no change gives 0.44. That supports a large change's direction, and not its size. The other quantities are unchecked. No measured shift was compared for Ca.", "limits": "There is no silicon channel, gate metal or fixed charge, and the layer was put at the interface by hand. The potentials have no explicit long-range electrostatics. PET-MAD's energies favour large dipoles more than r²SCAN's do, so it probably exaggerates differences between layers. The slab's free faces can set its gap. The melt's height is fixed by an assumed volume for each oxide, which the added thickness mostly repeats.", "note": "This is one small glass. Its step scatters from glass to glass by 0.6 to 1.2 V, depending on the layer, so only the mean of many is a prediction. A state's shares are as the DFT code divides it among the atoms, and another division would give other shares.", "zero_of_the_shifts": "The blank only adds HfO₂ to HfO₂, which should shift nothing, yet its vacuum step lies 0.26 ± 0.05 V from that of the stack with no layer, for an unknown cause. So the zero of these shifts is unsure by about that much, and those from the blank were mostly more negative than the measured ones.", "threshold_shift_of_all_cells_V": {"mean": -0.811, "standard_error": 0.077, "cells": 128, "mean_from_the_stack_with_no_layer": -0.547}, "r2SCAN": {"vacuum_step_hafnia_less_silica_eV": -0.025, "slab_gap_eV": 4.241, "highest_filled_state_shares": {"O": 0.95, "Si": 0.0, "Hf": 0.04, "La": 0.0, "Ca": 0.0}, "lowest_empty_state_shares": {"O": 0.67, "Si": 0.13, "Hf": 0.11, "La": 0.02, "Ca": 0.07}, "threshold_shift_V": -1.265, "largest_force_left_eV_per_angstrom": 0.061, "dopants": {"Ca": {"effective_coordination_number": 4.93, "oxygen_bond_angstrom": 2.381, "share_of_its_oxygens_on_Si": 0.37, "share_of_its_oxygens_on_Hf": 0.67}, "La": {"effective_coordination_number": 5.42, "oxygen_bond_angstrom": 2.413, "share_of_its_oxygens_on_Si": 0.36, "share_of_its_oxygens_on_Hf": 0.64}}, "Si_O_Si_bridges": 44, "oxygens_on_one_Si": 8, "O_O_bonds": 0}, "structure_from_the_learned_potentials": {"cell_angstrom": [10.5, 10.5, 29.0], "elements": "O O O Si O Si Si Si Si O O O Si O O Si O O Si O Si O O Si O Si O Si O Si O O O O O Si O O Si O Si O O O O O O Si O O O O O O O Si O Si Si Si Si O Si O O O O O Si O O O O Hf O Hf Hf O O O O O O O O O Hf Hf O O O Hf O Hf O O O O Hf O Hf O O O Hf O Hf Hf O O O O Hf Hf Hf O Hf Hf O Hf O O O Hf Hf Hf O O O Hf O Hf O O O O O O O O Hf O O O O La Ca O Ca O O O O Ca O O La O Ca Ca Ca", "tags": "10100111100101111100001100001000111111010101001000010001111010110101010022122122122221112121112222212211211121221221111211112212122111212111122211111111111111111", "positions_angstrom": [[2.546, 5.013, 10.462], [8.64, 5.703, 7.643], [2.06, 9.762, 9.299], [5.654, 4.928, 6.833], [6.681, 10.021, 8.943], [5.921, 0.918, 9.223], [0.397, 4.431, 12.931], [2.53, 6.194, 11.624], [1.48, 4.746, 9.285], [6.353, 4.644, 8.28], [8.553, 8.902, 7.525], [9.485, 1.916, 10.873], [1.719, 0.686, 8.624], [7.654, 0.741, 12.122], [7.13, 6.136, 11.761], [9.132, 0.399, 11.418], [4.732, 0.372, 10.244], [10.287, 10.403, 12.378], [2.967, 1.622, 6.055], [2.766, 3.223, 5.744], [8.082, 9.222, 9.022], [2.188, 3.916, 8.113], [7.768, 7.856, 9.868], [0.401, 2.58, 10.674], [8.873, 7.211, 5.496], [7.969, 4.474, 8.49], [9.904, 9.843, 5.484], [2.728, 4.519, 6.698], [9.403, 4.799, 12.398], [0.227, 0.651, 6.025], [0.451, 7.987, 6.866], [4.494, 1.259, 5.562], [7.214, 3.495, 12.288], [9.055, 10.079, 9.994], [8.235, 4.51, 10.052], [2.711, 8.294, 9.492], [1.536, 1.608, 9.99], [6.045, 8.724, 11.693], [8.563, 2.838, 6.102], [0.226, 3.869, 9.758], [8.208, 5.837, 6.072], [6.534, 2.066, 10.196], [2.876, 1.287, 7.649], [2.342, 8.322, 14.095], [8.455, 3.114, 7.716], [5.592, 3.574, 5.968], [1.206, 5.816, 12.564], [9.53, 8.482, 6.312], [0.432, 0.506, 7.641], [6.58, 5.996, 6.025], [1.726, 0.815, 5.363], [2.005, 7.531, 10.756], [4.114, 5.325, 6.959], [0.811, 6.047, 8.652], [7.326, 1.817, 5.687], [7.361, 7.732, 11.455], [3.628, 9.744, 12.167], [3.36, 9.545, 13.857], [4.739, 9.392, 11.032], [1.43, 6.865, 7.4], [6.678, 2.032, 11.82], [1.761, 5.754, 6.249], [7.985, 4.768, 11.62], [1.053, 3.103, 12.09], [8.563, 4.352, 5.416], [2.805, 10.021, 18.262], [5.712, 1.647, 7.8], [4.266, 8.372, 9.89], [5.797, 2.002, 6.23], [8.402, 8.298, 12.51], [2.737, 7.598, 8.03], [9.898, 2.016, 5.721], [8.243, 3.025, 21.824], [9.717, 10.024, 23.208], [8.833, 1.363, 18.267], [9.719, 3.024, 23.208], [1.88, 8.274, 22.105], [0.626, 6.964, 17.996], [0.513, 4.772, 23.576], [2.993, 6.524, 21.821], [6.617, 7.094, 15.066], [5.714, 6.526, 21.627], [8.572, 1.275, 23.637], [3.321, 4.774, 23.635], [8.241, 6.527, 21.825], [5.934, 4.333, 15.405], [5.22, 2.146, 19.646], [8.192, 3.209, 18.67], [0.512, 8.274, 23.579], [5.614, 0.122, 18.725], [5.713, 10.024, 21.627], [7.704, 10.193, 19.012], [7.258, 4.885, 19.95], [4.524, 4.086, 17.174], [0.466, 3.023, 21.62], [5.761, 1.273, 23.584], [2.995, 3.024, 21.82], [8.572, 8.276, 23.637], [4.467, 3.023, 23.211], [2.981, 5.509, 17.174], [7.13, 1.275, 22.112], [3.32, 1.275, 23.634], [7.129, 1.218, 15.143], [1.276, 2.723, 17.325], [7.132, 4.775, 22.111], [5.705, 5.728, 17.598], [2.471, 6.612, 18.829], [0.85, 9.905, 19.169], [0.464, 10.023, 21.621], [10.047, 4.062, 19.048], [0.464, 6.524, 21.622], [8.573, 4.776, 23.636], [6.272, 6.618, 19.323], [7.128, 8.275, 22.114], [1.882, 4.772, 22.105], [3.644, 3.261, 18.808], [4.136, 9.688, 19.641], [5.75, 2.451, 14.764], [3.802, 1.059, 20.314], [4.464, 10.023, 23.211], [9.49, 9.011, 19.192], [9.414, 9.205, 15.166], [1.94, 5.03, 19.911], [9.488, 8.31, 17.037], [1.881, 1.274, 22.104], [9.717, 6.524, 23.208], [4.349, 7.514, 19.214], [5.762, 4.773, 23.581], [1.219, 1.242, 19.894], [4.465, 6.522, 23.211], [5.716, 3.023, 21.626], [7.378, 5.809, 16.29], [7.977, 6.835, 18.045], [5.316, 1.944, 12.748], [3.319, 8.274, 23.633], [1.934, 8.346, 19.993], [0.512, 1.275, 23.576], [7.18, 1.532, 20.062], [7.837, 9.545, 17.159], [6.957, 8.399, 19.986], [1.4, 3.097, 19.23], [2.992, 10.024, 21.821], [8.241, 10.025, 21.824], [5.76, 8.274, 23.586], [8.471, 4.036, 16.86], [0.288, 4.843, 16.561], [7.063, 9.263, 14.567], [0.489, 4.04, 14.448], [9.614, 6.354, 19.748], [0.373, 9.95, 17.206], [6.146, 3.063, 18.051], [9.331, 6.57, 15.841], [3.842, 6.27, 12.461], [3.032, 1.503, 12.215], [4.776, 9.195, 14.508], [4.181, 2.425, 15.959], [0.036, 8.339, 13.445], [2.729, 0.503, 14.198], [9.155, 0.834, 16.128], [4.476, 6.887, 14.471], [2.45, 0.909, 16.483]]}, "structure_after_r2SCAN": {"cell_angstrom": [10.5, 10.5, 29.0], "elements": "O O O Si O Si Si Si Si O O O Si O O Si O O Si O Si O O Si O Si O Si O Si O O O O O Si O O Si O Si O O O O O O Si O O O O O O O Si O Si Si Si Si O Si O O O O O Si O O O O Hf O Hf Hf O O O O O O O O O Hf Hf O O O Hf O Hf O O O O Hf O Hf O O O Hf O Hf Hf O O O O Hf Hf Hf O Hf Hf O Hf O O O Hf Hf Hf O O O Hf O Hf O O O O O O O O Hf O O O O La Ca O Ca O O O O Ca O O La O Ca Ca Ca", "tags": "10100111100101111100001100001000111111010101001000010001111010110101010022122122122221112121112222212211211121221221111211112212122111212111122211111111111111111", "positions_angstrom": [[2.615, 5.044, 10.444], [8.64, 5.703, 7.643], [2.066, 9.764, 9.294], [5.654, 4.928, 6.833], [6.681, 10.021, 8.943], [5.984, 0.944, 9.217], [0.511, 4.399, 12.913], [2.664, 6.204, 11.634], [1.514, 4.766, 9.298], [6.353, 4.644, 8.28], [8.553, 8.902, 7.525], [9.507, 1.94, 10.799], [1.719, 0.686, 8.624], [7.798, 0.737, 12.096], [7.319, 6.23, 11.848], [9.258, 0.378, 11.334], [4.802, 0.444, 10.254], [10.57, 10.506, 12.126], [2.967, 1.622, 6.055], [2.766, 3.223, 5.744], [8.082, 9.222, 9.022], [2.188, 3.916, 8.113], [7.773, 7.846, 9.826], [0.44, 2.58, 10.663], [8.873, 7.211, 5.496], [7.969, 4.474, 8.49], [9.904, 9.843, 5.484], [2.728, 4.519, 6.698], [9.58, 4.876, 12.29], [0.227, 0.651, 6.025], [0.451, 7.987, 6.866], [4.494, 1.259, 5.562], [7.373, 3.544, 12.284], [9.097, 10.113, 9.892], [8.254, 4.558, 10.042], [2.749, 8.311, 9.493], [1.575, 1.64, 9.947], [6.108, 8.736, 11.671], [8.563, 2.838, 6.102], [0.265, 3.899, 9.786], [8.208, 5.837, 6.072], [6.71, 2.073, 10.133], [2.876, 1.287, 7.649], [2.521, 8.502, 14.105], [8.455, 3.114, 7.716], [5.592, 3.574, 5.968], [1.424, 5.748, 12.658], [9.53, 8.482, 6.312], [0.432, 0.506, 7.641], [6.58, 5.996, 6.025], [1.726, 0.815, 5.363], [2.083, 7.534, 10.778], [4.114, 5.325, 6.959], [0.811, 6.047, 8.652], [7.326, 1.817, 5.687], [7.477, 7.823, 11.446], [3.72, 9.803, 12.139], [3.5, 9.75, 13.85], [4.814, 9.433, 11.012], [1.43, 6.865, 7.4], [6.861, 2.045, 11.752], [1.761, 5.754, 6.249], [8.126, 4.852, 11.609], [1.14, 3.092, 12.054], [8.563, 4.352, 5.416], [3.294, 10.603, 17.917], [5.712, 1.647, 7.8], [4.309, 8.447, 9.847], [5.797, 2.002, 6.23], [8.619, 8.552, 12.258], [2.737, 7.598, 8.03], [9.898, 2.016, 5.721], [8.76, 3.639, 21.428], [10.234, 10.638, 22.813], [9.297, 1.976, 17.812], [10.235, 3.638, 22.813], [2.396, 8.888, 21.71], [1.096, 7.56, 17.604], [1.03, 5.386, 23.18], [3.509, 7.138, 21.425], [7.048, 7.669, 14.73], [6.23, 7.14, 21.231], [9.088, 1.89, 23.241], [3.837, 5.388, 23.239], [8.758, 7.142, 21.429], [6.366, 4.98, 15.03], [5.718, 2.763, 19.276], [8.675, 3.805, 18.292], [1.029, 8.889, 23.184], [6.109, 0.755, 18.323], [6.229, 10.639, 21.232], [8.199, 10.826, 18.619], [7.776, 5.501, 19.557], [5.001, 4.678, 16.816], [0.983, 3.638, 21.225], [6.278, 1.888, 23.188], [3.512, 3.639, 21.425], [9.089, 8.891, 23.242], [4.983, 3.637, 22.815], [3.498, 6.134, 16.753], [7.647, 1.89, 21.717], [3.836, 1.889, 23.238], [7.525, 1.841, 14.852], [1.834, 3.376, 16.992], [7.648, 5.389, 21.715], [6.194, 6.331, 17.239], [2.963, 7.254, 18.408], [1.346, 10.508, 18.806], [0.98, 10.637, 21.226], [10.557, 4.665, 18.628], [0.981, 7.139, 21.226], [9.09, 5.391, 23.24], [6.774, 7.243, 18.945], [7.645, 8.89, 21.718], [2.399, 5.387, 21.71], [4.141, 3.879, 18.46], [4.674, 10.297, 19.258], [6.196, 3.082, 14.39], [4.308, 1.667, 19.929], [4.98, 10.638, 22.816], [9.965, 9.64, 18.813], [9.776, 9.799, 14.84], [2.454, 5.675, 19.499], [9.957, 8.939, 16.687], [2.397, 1.889, 21.709], [10.234, 7.139, 22.813], [4.846, 8.13, 18.823], [6.278, 5.388, 23.185], [1.733, 1.849, 19.502], [4.981, 7.137, 22.815], [6.233, 3.638, 21.231], [7.854, 6.41, 15.933], [8.485, 7.453, 17.65], [5.486, 2.04, 12.626], [3.836, 8.888, 23.237], [2.399, 8.923, 19.605], [1.029, 1.889, 23.181], [7.696, 2.161, 19.667], [8.248, 10.116, 16.802], [7.441, 9.024, 19.588], [1.93, 3.718, 18.887], [3.508, 10.639, 21.426], [8.758, 10.64, 21.429], [6.277, 8.888, 23.19], [8.928, 4.671, 16.505], [0.745, 5.39, 16.244], [7.287, 9.887, 14.541], [0.433, 3.929, 14.408], [10.124, 6.941, 19.366], [0.839, 10.565, 16.846], [6.629, 3.684, 17.678], [9.842, 7.166, 15.393], [4.008, 6.353, 12.406], [3.211, 1.589, 12.059], [4.946, 9.521, 14.487], [4.622, 3.042, 15.576], [0.233, 8.475, 13.324], [2.869, 0.732, 14.052], [9.697, 1.506, 15.655], [4.876, 7.196, 14.348], [2.919, 1.506, 16.184]]}, "run_times": ["melt and quench of 2 cells with the learned potential PET-MAD, 64 runs (161 atoms): 1,942 to 5,912 s each on 4 vCPUs (AMD EPYC, Intel Xeon).", "r²SCAN relaxation, 128 runs (161 atoms): 113 to 760 s each on 16 vCPUs (AMD EPYC, Intel Xeon).", "HSE06 single point, 4 runs (161 atoms): 579 to 783 s each on 16 vCPUs (AMD EPYC, Intel Xeon)."]}